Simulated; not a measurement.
{"formula": "Na3AcS3", "space_group": "R-3", "property": "band gap", "method": {"name": "HSE06, without phonons or spin–orbit coupling, but for the values that name the coupling", "program": "dft", "known_error": "In our tests on 150 semiconductors to which it gave 1 to 4 eV, HSE06 missed the measured gap by 0.3 eV on average, and was up to about 1 eV too narrow in ionic ones."}, "notes": ["The change that spin–orbit coupling makes to the gap is from HSE06 made self-consistent with it.", "Coordinates of k are in the reciprocal axes of the conventional cell."], "values": {"band_gap_eV": 4.0, "gap_type": "direct", "valence_top_at": "Γ", "conduction_bottom_at": "Γ", "least_direct_gap_eV": 4.0, "band_gap_with_spin_orbit_eV": 3.97, "least_direct_gap_with_spin_orbit_eV": 3.97}, "structure": {"cell": {"a": 7.858, "c": 21.068}, "sites": [["Na", "18f", 0.0124, 0.2893, 0.1189], ["Ac", "6c", 0, 0, 0.3339], ["S", "18f", 0.0069, 0.3785, 0.9186]], "relaxed_in": "r²SCAN+rVV10", "starting_structure": "a calculated one from the Alexandria database"}, "ground_state": {"method": "r²SCAN+rVV10", "program": "dft", "energy_above_hull_meV_per_atom": 49, "band_gap_eV": 3.48, "band_gap_with_spin_orbit_eV": 3.46, "magnetic_order": "none"}, "notes_on_the_results": {"notes": ["The valence bands are as high at a point near k = (0.07, 0.07, 0), to within 0.01 eV."]}, "run_times": {"this_property": ["HSE06 single point with band energies, 2 runs (14 atoms, 16 k-points): 32 s (bands at 1 k-point) and 49 s (bands at 4 k-points) on 16 vCPUs (Intel Xeon).", "HSE06+SOC single point with band energies (14 atoms, 16 k-points, bands at 1 k-point): 6.4 min on 32 vCPUs (Intel Xeon).", "Together these used 3.8 vCPU-hours."]}}